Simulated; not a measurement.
{"material": "amorphous Hf₀.₆La₀.₄O₁.₃₁N₀.₃₃ on GaN", "family": "amorphous insulators on GaN and silicon carbide", "design": {"channel": "GaN", "host": "Hf", "guest": "La", "share": 0.4, "nitrogen": 0.2}, "what": "one periodic stack of amorphous Hf₀.₆La₀.₄O₁.₃₁N₀.₃₃ and GaN(0001), with two interfaces", "formula": "Ga120Hf24La16H18N134O60", "method": "Quenched from the melt with the learned potential PET-MAD, and partly relaxed in r²SCAN with the channel's inner planes held. The barriers use this stack's line-up, HSE06 edges for the channel, and dielectric-dependent PBE0 edges for the vibrating glass. The channel is two mirrored halves, whose backs are capped with hydrogen and face each other across a gap.", "check_against_measurements": {"summary": "Barriers for holes were compared with 18 photoemission values from three groups, mostly of simple oxides on GaN. A change of insulator within one group's values was 0.63 eV off, against 1.03 eV for predicting no change, but among the metal oxides alone it was hardly better than predicting no change. Barriers for electrons failed the same check (1.6 eV off, no better than no change), and oxynitrides, the interface's own dipole and the other properties are unchecked.", "properties": {"barrier for holes": {"bar": "missed, with an error in a change of 0.63 eV, where 0.5 was allowed and predicting no change gives 1.03", "least_change_taken_as_resolved": "0.65 eV"}}, "failed": {"barrier for electrons": "an error in a change of 1.63 eV, against a bar of 0.50 and 1.60 for predicting no change"}}, "known_limit": "Against 12 measured cases on GaN and SiC, ten of this method's conduction edges were within about 0.8 eV, as often high as low. MgO's was about 3 eV too low, and that of an oxide of Al and Ti 1.5 eV too high. So a change in the barrier for electrons between insulators was no better than predicting none.", "caveats": ["By our own rule, a cell is partly crystallised if its cations' strongest Bragg peak is over half a perfect crystal's. Glassy ones have 0.15 to 0.4 of it, and some lie between.", "The hybrid's gaps of these glasses can miss those of real films by about 2 eV either way. Silica's is 9.9 eV against a measured 8.9 (Afanas'ev and Stesmans, 2000), and MgO's barriers on GaN are 2.3 eV for holes and 0.1 for electrons, against a measured 1.2 and 2.8 (Supardan and colleagues, 2019)."], "against_photoemission": "This very pair wasn't compared. In the check's HfO₂ on GaN, the barrier for holes is 0.31 eV above the median of 2 series of measurements (whose values span 1.3 eV). Nitrogen moves the valence edge, and this design may miss by another amount.", "quench_ps": 13.8, "partly_crystallised": false, "strongest_bragg_peak_of_the_cations": 0.389, "barriers_ev": {"electrons": 1.437, "holes": -0.18}, "r2scan_gap_at_one_k_point_ev": 1.519, "largest_force_left_ev_angstrom": 0.085, "structure_from_learned_potential": {"lattice_angstrom": [[9.567, 5.524, 0.0], [-9.567, 5.524, 0.0], [0.0, 0.0, 46.801]], "sites_fractional": [["Ga", 0.9998, 0.4977, 0.5998], ["Ga", 0.1676, 0.831, 0.5997], ["Ga", 0.0016, 0.0003, 0.6001], ["Ga", 0.1622, 0.3299, 0.5884], ["Ga", 0.3293, 0.6644, 0.5998], ["Ga", 0.3353, 0.1749, 0.5986], ["Ga", 0.502, 0.499, 0.5998], ["Ga", 0.6641, 0.8333, 0.6004], ["Ga", 0.4976, 0.0046, 0.5996], ["Ga", 0.6656, 0.3372, 0.6032], ["Ga", 0.8347, 0.6678, 0.5912], ["Ga", 0.832, 0.1642, 0.6016], ["N", 0.1647, 0.6642, 0.5853], ["N", 0.3308, 0.003, 0.5861], ["N", 0.1636, 0.1634, 0.5837], ["N", 0.3332, 0.4987, 0.5854], ["N", 0.4972, 0.834, 0.5864], ["N", 0.5049, 0.3368, 0.5853], ["N", 0.6665, 0.6684, 0.5857], ["N", 0.8329, 0.9984, 0.5867], ["N", 0.6682, 0.1712, 0.5876], ["N", 0.8324, 0.4987, 0.5861], ["N", 0.0022, 0.8347, 0.5853], ["N", 0.9942, 0.3292, 0.5847], ["Ga", 0.1666, 0.6665, 0.544], ["Ga", 0.3335, 0.0003, 0.5442], ["Ga", 0.1665, 0.1636, 0.5422], ["Ga", 0.336, 0.5028, 0.5429], ["Ga", 0.4998, 0.8341, 0.5445], ["Ga", 0.5015, 0.3337, 0.5441], ["Ga", 0.6651, 0.6674, 0.5432], ["Ga", 0.8333, 0.0001, 0.5447], ["Ga", 0.6668, 0.1676, 0.5451], ["Ga", 0.8324, 0.4972, 0.5436], ["Ga", 0.0025, 0.8354, 0.5431], ["Ga", 0.9961, 0.3324, 0.5427], ["N", 0.0, 0.5, 0.5303], ["N", 0.1667, 0.8333, 0.5303], ["N", 0.0, 0.0, 0.5303], ["N", 0.1667, 0.3333, 0.5303], ["N", 0.3333, 0.6667, 0.5303], ["N", 0.3333, 0.1667, 0.5303], ["N", 0.5, 0.5, 0.5303], ["N", 0.6667, 0.8333, 0.5303], ["N", 0.5, 0.0, 0.5303], ["N", 0.6667, 0.3333, 0.5303], ["N", 0.8333, 0.6667, 0.5303], ["N", 0.8333, 0.1667, 0.5303], ["Ga", 0.0, 0.5, 0.4885], ["Ga", 0.1667, 0.8333, 0.4885], ["Ga", 0.0, 0.0, 0.4885], ["Ga", 0.1667, 0.3333, 0.4885], ["Ga", 0.3333, 0.6667, 0.4885], ["Ga", 0.3333, 0.1667, 0.4885], ["Ga", 0.5, 0.5, 0.4885], ["Ga", 0.6667, 0.8333, 0.4885], ["Ga", 0.5, 0.0, 0.4885], ["Ga", 0.6667, 0.3333, 0.4885], ["Ga", 0.8333, 0.6667, 0.4885], ["Ga", 0.8333, 0.1667, 0.4885], ["N", 0.1667, 0.6667, 0.4748], ["N", 0.3333, 1.0, 0.4748], ["N", 0.1667, 0.1667, 0.4748], ["N", 0.3333, 0.5, 0.4748], ["N", 0.5, 0.8333, 0.4748], ["N", 0.5, 0.3333, 0.4748], ["N", 0.6667, 0.6667, 0.4748], ["N", 0.8333, 1.0, 0.4748], ["N", 0.6667, 0.1667, 0.4748], ["N", 0.8333, 0.5, 0.4748], ["N", 0.0, 0.8333, 0.4748], ["N", 1.0, 0.3333, 0.4748], ["Ga", 0.1667, 0.6667, 0.433], ["Ga", 0.3333, 1.0, 0.433], ["Ga", 0.1667, 0.1667, 0.433], ["Ga", 0.3333, 0.5, 0.433], ["Ga", 0.5, 0.8333, 0.433], ["Ga", 0.5, 0.3333, 0.433], ["Ga", 0.6667, 0.6667, 0.433], ["Ga", 0.8333, 1.0, 0.433], ["Ga", 0.6667, 0.1667, 0.433], ["Ga", 0.8333, 0.5, 0.433], ["Ga", 0.0, 0.8333, 0.433], ["Ga", 1.0, 0.3333, 0.433], ["N", 0.0, 0.5, 0.4194], ["N", 0.1667, 0.8333, 0.4194], ["N", 0.0, 0.0, 0.4194], ["N", 0.1667, 0.3333, 0.4194], ["N", 0.3333, 0.6667, 0.4194], ["N", 0.3333, 0.1667, 0.4194], ["N", 0.5, 0.5, 0.4194], ["N", 0.6667, 0.8333, 0.4194], ["N", 0.5, 0.0, 0.4194], ["N", 0.6667, 0.3333, 0.4194], ["N", 0.8333, 0.6667, 0.4194], ["N", 0.8333, 0.1667, 0.4194], ["Ga", 0.0, 0.5, 0.3775], ["Ga", 0.1667, 0.8333, 0.3775], ["Ga", 0.0, 0.0, 0.3775], ["Ga", 0.1667, 0.3333, 0.3775], ["Ga", 0.3333, 0.6667, 0.3775], ["Ga", 0.3333, 0.1667, 0.3775], ["Ga", 0.5, 0.5, 0.3775], ["Ga", 0.6667, 0.8333, 0.3775], ["Ga", 0.5, 0.0, 0.3775], ["Ga", 0.6667, 0.3333, 0.3775], ["Ga", 0.8333, 0.6667, 0.3775], ["Ga", 0.8333, 0.1667, 0.3775], ["N", 0.1667, 0.6667, 0.3639], ["N", 0.3333, 1.0, 0.3639], ["N", 0.1667, 0.1667, 0.3639], ["N", 0.3333, 0.5, 0.3639], ["N", 0.5, 0.8333, 0.3639], ["N", 0.5, 0.3333, 0.3639], ["N", 0.6667, 0.6667, 0.3639], ["N", 0.8333, 1.0, 0.3639], ["N", 0.6667, 0.1667, 0.3639], ["N", 0.8333, 0.5, 0.3639], ["N", 0.0, 0.8333, 0.3639], ["N", 1.0, 0.3333, 0.3639], ["H", 0.3333, 1.0, 0.3421], ["H", 0.1667, 0.1667, 0.3421], ["H", 0.3333, 0.5, 0.3421], ["H", 0.5, 0.8333, 0.3421], ["H", 0.6667, 0.6667, 0.3421], ["H", 0.6667, 0.1667, 0.3421], ["H", 0.8333, 0.5, 0.3421], ["H", 0.0, 0.8333, 0.3421], ["H", 1.0, 0.3333, 0.3421], ["Ga", 0.9983, 0.4978, 0.002], ["Ga", 0.1542, 0.8268, 0.9998], ["Ga", 0.9973, 0.9982, 0.9994], ["Ga", 0.1671, 0.3336, 0.0005], ["Ga", 0.33, 0.6752, 0.0001], ["Ga", 0.3337, 0.1662, 0.0005], ["Ga", 0.4967, 0.499, 0.0007], ["Ga", 0.6608, 0.8302, 0.9967], ["Ga", 0.5045, 0.0032, 0.0027], ["Ga", 0.6669, 0.3353, 0.001], ["Ga", 0.8262, 0.6673, 0.0008], ["Ga", 0.8344, 0.1664, 0.9996], ["N", 0.1623, 0.6657, 0.0147], ["N", 0.3294, 0.9959, 0.0129], ["N", 0.1656, 0.1654, 0.0136], ["N", 0.3311, 0.5044, 0.0129], ["N", 0.5012, 0.8345, 0.0141], ["N", 0.4988, 0.3333, 0.0141], ["N", 0.6603, 0.6668, 0.0136], ["N", 0.8287, 0.9969, 0.012], ["N", 0.6714, 0.1714, 0.0145], ["N", 0.832, 0.5014, 0.0141], ["N", 0.9934, 0.8335, 0.0145], ["N", 0.9993, 0.3312, 0.0139], ["Ga", 0.1667, 0.6669, 0.0559], ["Ga", 0.3323, 0.9991, 0.0552], ["Ga", 0.1662, 0.1661, 0.0554], ["Ga", 0.3331, 0.5009, 0.0552], ["Ga", 0.501, 0.833, 0.0555], ["Ga", 0.4999, 0.3334, 0.0558], ["Ga", 0.666, 0.6674, 0.0553], ["Ga", 0.8322, 0.9989, 0.0546], ["Ga", 0.6681, 0.1678, 0.056], ["Ga", 0.8332, 0.5005, 0.0558], ["Ga", 0.9993, 0.8336, 0.0557], ["Ga", 0.9998, 0.3327, 0.0557], ["N", 0.0, 0.5, 0.0692], ["N", 0.1667, 0.8333, 0.0692], ["N", 0.0, 0.0, 0.0692], ["N", 0.1667, 0.3333, 0.0692], ["N", 0.3333, 0.6667, 0.0692], ["N", 0.3333, 0.1667, 0.0692], ["N", 0.5, 0.5, 0.0692], ["N", 0.6667, 0.8333, 0.0692], ["N", 0.5, 0.0, 0.0692], ["N", 0.6667, 0.3333, 0.0692], ["N", 0.8333, 0.6667, 0.0692], ["N", 0.8333, 0.1667, 0.0692], ["Ga", 0.0, 0.5, 0.111], ["Ga", 0.1667, 0.8333, 0.111], ["Ga", 0.0, 0.0, 0.111], ["Ga", 0.1667, 0.3333, 0.111], ["Ga", 0.3333, 0.6667, 0.111], ["Ga", 0.3333, 0.1667, 0.111], ["Ga", 0.5, 0.5, 0.111], ["Ga", 0.6667, 0.8333, 0.111], ["Ga", 0.5, 0.0, 0.111], ["Ga", 0.6667, 0.3333, 0.111], ["Ga", 0.8333, 0.6667, 0.111], ["Ga", 0.8333, 0.1667, 0.111], ["N", 0.1667, 0.6667, 0.1247], ["N", 0.3333, 1.0, 0.1247], ["N", 0.1667, 0.1667, 0.1247], ["N", 0.3333, 0.5, 0.1247], ["N", 0.5, 0.8333, 0.1247], ["N", 0.5, 0.3333, 0.1247], ["N", 0.6667, 0.6667, 0.1247], ["N", 0.8333, 1.0, 0.1247], ["N", 0.6667, 0.1667, 0.1247], ["N", 0.8333, 0.5, 0.1247], ["N", 0.0, 0.8333, 0.1247], ["N", 1.0, 0.3333, 0.1247], ["Ga", 0.1667, 0.6667, 0.1665], ["Ga", 0.3333, 1.0, 0.1665], ["Ga", 0.1667, 0.1667, 0.1665], ["Ga", 0.3333, 0.5, 0.1665], ["Ga", 0.5, 0.8333, 0.1665], ["Ga", 0.5, 0.3333, 0.1665], ["Ga", 0.6667, 0.6667, 0.1665], ["Ga", 0.8333, 1.0, 0.1665], ["Ga", 0.6667, 0.1667, 0.1665], ["Ga", 0.8333, 0.5, 0.1665], ["Ga", 0.0, 0.8333, 0.1665], ["Ga", 1.0, 0.3333, 0.1665], ["N", 0.0, 0.5, 0.1802], ["N", 0.1667, 0.8333, 0.1802], ["N", 0.0, 0.0, 0.1802], ["N", 0.1667, 0.3333, 0.1802], ["N", 0.3333, 0.6667, 0.1802], ["N", 0.3333, 0.1667, 0.1802], ["N", 0.5, 0.5, 0.1802], ["N", 0.6667, 0.8333, 0.1802], ["N", 0.5, 0.0, 0.1802], ["N", 0.6667, 0.3333, 0.1802], ["N", 0.8333, 0.6667, 0.1802], ["N", 0.8333, 0.1667, 0.1802], ["Ga", 0.0, 0.5, 0.222], ["Ga", 0.1667, 0.8333, 0.222], ["Ga", 0.0, 0.0, 0.222], ["Ga", 0.1667, 0.3333, 0.222], ["Ga", 0.3333, 0.6667, 0.222], ["Ga", 0.3333, 0.1667, 0.222], ["Ga", 0.5, 0.5, 0.222], ["Ga", 0.6667, 0.8333, 0.222], ["Ga", 0.5, 0.0, 0.222], ["Ga", 0.6667, 0.3333, 0.222], ["Ga", 0.8333, 0.6667, 0.222], ["Ga", 0.8333, 0.1667, 0.222], ["N", 0.1667, 0.6667, 0.2357], ["N", 0.3333, 1.0, 0.2357], ["N", 0.1667, 0.1667, 0.2357], ["N", 0.3333, 0.5, 0.2357], ["N", 0.5, 0.8333, 0.2357], ["N", 0.5, 0.3333, 0.2357], ["N", 0.6667, 0.6667, 0.2357], ["N", 0.8333, 1.0, 0.2357], ["N", 0.6667, 0.1667, 0.2357], ["N", 0.8333, 0.5, 0.2357], ["N", 0.0, 0.8333, 0.2357], ["N", 1.0, 0.3333, 0.2357], ["H", 0.3333, 1.0, 0.2574], ["H", 0.1667, 0.1667, 0.2574], ["H", 0.3333, 0.5, 0.2574], ["H", 0.5, 0.8333, 0.2574], ["H", 0.6667, 0.6667, 0.2574], ["H", 0.6667, 0.1667, 0.2574], ["H", 0.8333, 0.5, 0.2574], ["H", 0.0, 0.8333, 0.2574], ["H", 1.0, 0.3333, 0.2574], ["O", 0.9764, 0.7368, 0.7614], ["Hf", 0.7865, 0.4447, 0.8827], ["La", 0.4359, 0.6313, 0.9343], ["O", 0.3342, 0.7628, 0.691], ["La", 0.8178, 0.9522, 0.9238], ["O", 0.0142, 0.5331, 0.7962], ["O", 0.4833, 0.4839, 0.9607], ["Hf", 0.9968, 0.382, 0.8249], ["O", 0.8598, 0.1496, 0.7078], ["O", 0.0846, 0.7919, 0.8267], ["O", 0.7614, 0.2851, 0.7629], ["O", 0.6697, 0.359, 0.6425], ["Hf", 0.1638, 0.2003, 0.8253], ["O", 0.3382, 0.7164, 0.9613], ["La", 0.612, 0.0577, 0.8607], ["N", 0.2988, 0.1615, 0.8463], ["O", 0.6594, 0.0267, 0.9088], ["Hf", 0.6436, 0.6223, 0.8721], ["O", 0.8025, 0.2308, 0.8216], ["O", 0.326, 0.6521, 0.639], ["O", 0.8304, 0.7932, 0.7991], ["O", 0.0017, 0.0091, 0.9593], ["Hf", 0.9247, 0.7646, 0.7203], ["La", 0.5575, 0.3425, 0.8207], ["O", 0.1986, 0.0168, 0.9106], ["N", 0.2068, 0.5429, 0.75], ["La", 0.647, 0.524, 0.6737], ["Hf", 0.6759, 0.955, 0.7284], ["O", 0.8371, 0.1553, 0.6408], ["O", 0.8903, 0.702, 0.6795], ["O", 0.9535, 0.4741, 0.8565], ["Hf", 0.3704, 0.5523, 0.8324], ["O", 0.8178, 0.406, 0.7096], ["O", 0.3443, 0.3007, 0.9095], ["O", 0.9633, 0.0458, 0.8251], ["N", 0.4994, 0.2503, 0.7199], ["La", 0.3503, 0.0152, 0.7477], ["O", 0.8359, 0.3332, 0.9124], ["O", 0.7182, 0.5004, 0.784], ["O", 0.1496, 0.4746, 0.6927], ["O", 0.4901, 0.0053, 0.6395], ["Hf", 0.959, 0.6383, 0.9439], ["O", 0.8099, 0.6527, 0.9618], ["O", 0.6508, 0.9497, 0.8201], ["O", 0.9576, 0.6345, 0.9012], ["N", 0.6257, 0.9624, 0.6874], ["O", 0.5526, 0.0093, 0.7502], ["Hf", 0.7738, 0.8776, 0.8322], ["Hf", 0.6715, 0.1102, 0.7882], ["O", 0.6504, 0.8304, 0.6398], ["Hf", 0.9157, 0.6619, 0.7999], ["N", 0.0507, 0.2057, 0.91], ["Hf", 0.0243, 0.3549, 0.9342], ["Hf", 0.2298, 0.6611, 0.7875], ["O", 0.5079, 0.1735, 0.9162], ["O", 0.3399, 0.1762, 0.9606], ["O", 0.9902, 0.4883, 0.9618], ["La", 0.8564, 0.9928, 0.6696], ["La", 0.2255, 0.026, 0.6646], ["O", 0.8417, 0.1763, 0.9588], ["Hf", 0.2893, 0.9886, 0.8209], ["Hf", 0.6839, 0.3925, 0.7409], ["N", 0.4145, 0.4924, 0.6955], ["Hf", 0.3493, 0.3124, 0.718], ["N", 0.1577, 0.3617, 0.8472], ["Hf", 0.3363, 0.6126, 0.7145], ["Hf", 0.4837, 0.8413, 0.6583], ["O", 0.2019, 0.0744, 0.7921], ["Hf", 0.2715, 0.4146, 0.7725], ["La", 0.3277, 0.9214, 0.9391], ["O", 0.2369, 0.6307, 0.832], ["O", 0.3547, 0.3792, 0.8107], ["La", 0.9936, 0.0267, 0.7684], ["O", 0.0224, 0.0013, 0.6387], ["N", 0.3902, 0.6186, 0.7911], ["O", 0.5318, 0.0278, 0.9638], ["O", 0.6589, 0.3286, 0.9608], ["N", 0.1845, 0.5059, 0.91], ["O", 0.5013, 0.5117, 0.6383], ["Hf", 0.2185, 0.3698, 0.8885], ["O", 0.1598, 0.3229, 0.9609], ["O", 0.847, 0.8914, 0.7247], ["La", 0.2638, 0.397, 0.6562], ["O", 0.7245, 0.5861, 0.7274], ["O", 0.7943, 0.0395, 0.7667], ["N", 0.7511, 0.8329, 0.8753], ["O", 0.7559, 0.554, 0.8482], ["La", 0.7079, 0.208, 0.6732], ["La", 0.9761, 0.3441, 0.7338], ["N", 0.6529, 0.4982, 0.9049], ["N", 0.3547, 0.9534, 0.8636], ["O", 0.2101, 0.2065, 0.687], ["O", 0.2828, 0.8577, 0.7843], ["O", 0.0801, 0.2939, 0.7923], ["N", 0.1223, 0.8045, 0.9601], ["O", 0.1355, 0.9069, 0.7146], ["O", 0.995, 0.4724, 0.6376], ["O", 0.5894, 0.6527, 0.8301], ["O", 0.4474, 0.4337, 0.755], ["Hf", 0.5256, 0.3607, 0.9356], ["O", 0.5358, 0.7487, 0.7336], ["La", 0.087, 0.6323, 0.6699], ["La", 0.6137, 0.6571, 0.7705], ["Hf", 0.167, 0.1528, 0.9376], ["O", 0.4292, 0.548, 0.8761], ["O", 0.6471, 0.8143, 0.9568], ["O", 0.3219, 0.212, 0.6356], ["La", 0.1403, 0.7006, 0.8686], ["Hf", 0.357, 0.1217, 0.8839], ["N", 0.4947, 0.1133, 0.8044], ["Hf", 0.6778, 0.1726, 0.9373], ["O", 0.1755, 0.2478, 0.7437], ["O", 0.6138, 0.2695, 0.8637], ["O", 0.1643, 0.8214, 0.6385]]}, "structure_after_r2scan": {"lattice_angstrom": [[9.567, 5.524, 0.0], [-9.567, 5.524, 0.0], [0.0, 0.0, 46.801]], "sites_fractional": [["Ga", 0.0016, 0.4977, 0.6003], ["Ga", 0.1684, 0.8295, 0.6], ["Ga", 0.0034, 0.0, 0.6], ["Ga", 0.1634, 0.3302, 0.5894], ["Ga", 0.3309, 0.6645, 0.6007], ["Ga", 0.3371, 0.175, 0.5985], ["Ga", 0.5042, 0.4989, 0.6001], ["Ga", 0.6655, 0.8337, 0.6007], ["Ga", 0.4983, 0.0043, 0.6003], ["Ga", 0.6672, 0.3363, 0.6033], ["Ga", 0.8359, 0.6675, 0.5921], ["Ga", 0.8332, 0.1641, 0.6018], ["N", 0.1667, 0.6635, 0.5853], ["N", 0.3319, 0.0024, 0.5861], ["N", 0.1652, 0.1642, 0.5837], ["N", 0.3348, 0.4989, 0.5857], ["N", 0.4984, 0.8344, 0.5866], ["N", 0.5068, 0.337, 0.5851], ["N", 0.6682, 0.669, 0.5857], ["N", 0.8343, 0.9983, 0.5865], ["N", 0.6685, 0.1699, 0.5875], ["N", 0.8344, 0.4989, 0.5862], ["N", 0.0034, 0.8339, 0.5852], ["N", 0.9955, 0.3292, 0.5847], ["Ga", 0.1669, 0.6665, 0.5443], ["Ga", 0.3336, 0.0002, 0.5445], ["Ga", 0.1666, 0.164, 0.5425], ["Ga", 0.336, 0.5027, 0.5434], ["Ga", 0.4997, 0.8342, 0.5449], ["Ga", 0.5018, 0.3338, 0.5443], ["Ga", 0.6655, 0.6676, 0.5435], ["Ga", 0.8333, 0.0001, 0.545], ["Ga", 0.6666, 0.1673, 0.5454], ["Ga", 0.8327, 0.4973, 0.5439], ["Ga", 0.0024, 0.8351, 0.5434], ["Ga", 0.9964, 0.3324, 0.5431], ["N", 0.0, 0.5, 0.5303], ["N", 0.1667, 0.8333, 0.5303], ["N", 0.0, 0.0, 0.5303], ["N", 0.1667, 0.3333, 0.5303], ["N", 0.3333, 0.6667, 0.5303], ["N", 0.3333, 0.1667, 0.5303], ["N", 0.5, 0.5, 0.5303], ["N", 0.6667, 0.8333, 0.5303], ["N", 0.5, 0.0, 0.5303], ["N", 0.6667, 0.3333, 0.5303], ["N", 0.8333, 0.6667, 0.5303], ["N", 0.8333, 0.1667, 0.5303], ["Ga", 0.0, 0.5, 0.4885], ["Ga", 0.1667, 0.8333, 0.4885], ["Ga", 0.0, 0.0, 0.4885], ["Ga", 0.1667, 0.3333, 0.4885], ["Ga", 0.3333, 0.6667, 0.4885], ["Ga", 0.3333, 0.1667, 0.4885], ["Ga", 0.5, 0.5, 0.4885], ["Ga", 0.6667, 0.8333, 0.4885], ["Ga", 0.5, 0.0, 0.4885], ["Ga", 0.6667, 0.3333, 0.4885], ["Ga", 0.8333, 0.6667, 0.4885], ["Ga", 0.8333, 0.1667, 0.4885], ["N", 0.1667, 0.6667, 0.4748], ["N", 0.3333, 1.0, 0.4748], ["N", 0.1667, 0.1667, 0.4748], ["N", 0.3333, 0.5, 0.4748], ["N", 0.5, 0.8333, 0.4748], ["N", 0.5, 0.3333, 0.4748], ["N", 0.6667, 0.6667, 0.4748], ["N", 0.8333, 1.0, 0.4748], ["N", 0.6667, 0.1667, 0.4748], ["N", 0.8333, 0.5, 0.4748], ["N", 0.0, 0.8333, 0.4748], ["N", 1.0, 0.3333, 0.4748], ["Ga", 0.1667, 0.6667, 0.433], ["Ga", 0.3333, 1.0, 0.433], ["Ga", 0.1667, 0.1667, 0.433], ["Ga", 0.3333, 0.5, 0.433], ["Ga", 0.5, 0.8333, 0.433], ["Ga", 0.5, 0.3333, 0.433], ["Ga", 0.6667, 0.6667, 0.433], ["Ga", 0.8333, 1.0, 0.433], ["Ga", 0.6667, 0.1667, 0.433], ["Ga", 0.8333, 0.5, 0.433], ["Ga", 0.0, 0.8333, 0.433], ["Ga", 1.0, 0.3333, 0.433], ["N", 0.0, 0.5, 0.4194], ["N", 0.1667, 0.8333, 0.4194], ["N", 0.0, 0.0, 0.4194], ["N", 0.1667, 0.3333, 0.4194], ["N", 0.3333, 0.6667, 0.4194], ["N", 0.3333, 0.1667, 0.4194], ["N", 0.5, 0.5, 0.4194], ["N", 0.6667, 0.8333, 0.4194], ["N", 0.5, 0.0, 0.4194], ["N", 0.6667, 0.3333, 0.4194], ["N", 0.8333, 0.6667, 0.4194], ["N", 0.8333, 0.1667, 0.4194], ["Ga", 0.0, 0.5, 0.3775], ["Ga", 0.1667, 0.8333, 0.3775], ["Ga", 0.0, 0.0, 0.3775], ["Ga", 0.1667, 0.3333, 0.3775], ["Ga", 0.3333, 0.6667, 0.3775], ["Ga", 0.3333, 0.1667, 0.3775], ["Ga", 0.5, 0.5, 0.3775], ["Ga", 0.6667, 0.8333, 0.3775], ["Ga", 0.5, 0.0, 0.3775], ["Ga", 0.6667, 0.3333, 0.3775], ["Ga", 0.8333, 0.6667, 0.3775], ["Ga", 0.8333, 0.1667, 0.3775], ["N", 0.1667, 0.6667, 0.3639], ["N", 0.3333, 1.0, 0.3639], ["N", 0.1667, 0.1667, 0.3639], ["N", 0.3333, 0.5, 0.3639], ["N", 0.5, 0.8333, 0.3639], ["N", 0.5, 0.3333, 0.3639], ["N", 0.6667, 0.6667, 0.3639], ["N", 0.8333, 1.0, 0.3639], ["N", 0.6667, 0.1667, 0.3639], ["N", 0.8333, 0.5, 0.3639], ["N", 0.0, 0.8333, 0.3639], ["N", 1.0, 0.3333, 0.3639], ["H", 0.3333, 1.0, 0.3421], ["H", 0.1667, 0.1667, 0.3421], ["H", 0.3333, 0.5, 0.3421], ["H", 0.5, 0.8333, 0.3421], ["H", 0.6667, 0.6667, 0.3421], ["H", 0.6667, 0.1667, 0.3421], ["H", 0.8333, 0.5, 0.3421], ["H", 0.0, 0.8333, 0.3421], ["H", 1.0, 0.3333, 0.3421], ["Ga", 0.001, 0.4982, 0.0022], ["Ga", 0.1566, 0.8267, 0.9995], ["Ga", 0.9997, 0.9985, 0.9992], ["Ga", 0.169, 0.3332, 0.0006], ["Ga", 0.3327, 0.6742, 0.0003], ["Ga", 0.336, 0.1668, 0.0006], ["Ga", 0.4994, 0.4993, 0.0007], ["Ga", 0.664, 0.8313, 0.9969], ["Ga", 0.5061, 0.0028, 0.0024], ["Ga", 0.6693, 0.3354, 0.001], ["Ga", 0.8288, 0.6672, 0.0009], ["Ga", 0.8366, 0.1667, 0.9996], ["N", 0.1652, 0.6659, 0.0148], ["N", 0.3315, 0.9962, 0.0129], ["N", 0.1675, 0.1653, 0.0138], ["N", 0.3336, 0.5039, 0.0131], ["N", 0.5036, 0.8351, 0.0142], ["N", 0.5015, 0.3339, 0.0142], ["N", 0.663, 0.6672, 0.0137], ["N", 0.8317, 0.9977, 0.0123], ["N", 0.673, 0.171, 0.0145], ["N", 0.8344, 0.5013, 0.0143], ["N", 0.9959, 0.8337, 0.0144], ["N", 0.0014, 0.3313, 0.0141], ["Ga", 0.1669, 0.667, 0.0558], ["Ga", 0.3324, 0.999, 0.0551], ["Ga", 0.1663, 0.1661, 0.0553], ["Ga", 0.3333, 0.5009, 0.0551], ["Ga", 0.5012, 0.8332, 0.0554], ["Ga", 0.5002, 0.3335, 0.0557], ["Ga", 0.6662, 0.6675, 0.0552], ["Ga", 0.8326, 0.999, 0.0545], ["Ga", 0.6682, 0.1677, 0.0558], ["Ga", 0.8334, 0.5005, 0.0557], ["Ga", 0.9996, 0.8337, 0.0555], ["Ga", 0.9999, 0.3327, 0.0556], ["N", 0.0, 0.5, 0.0692], ["N", 0.1667, 0.8333, 0.0692], ["N", 0.0, 0.0, 0.0692], ["N", 0.1667, 0.3333, 0.0692], ["N", 0.3333, 0.6667, 0.0692], ["N", 0.3333, 0.1667, 0.0692], ["N", 0.5, 0.5, 0.0692], ["N", 0.6667, 0.8333, 0.0692], ["N", 0.5, 0.0, 0.0692], ["N", 0.6667, 0.3333, 0.0692], ["N", 0.8333, 0.6667, 0.0692], ["N", 0.8333, 0.1667, 0.0692], ["Ga", 0.0, 0.5, 0.111], ["Ga", 0.1667, 0.8333, 0.111], ["Ga", 0.0, 0.0, 0.111], ["Ga", 0.1667, 0.3333, 0.111], ["Ga", 0.3333, 0.6667, 0.111], ["Ga", 0.3333, 0.1667, 0.111], ["Ga", 0.5, 0.5, 0.111], ["Ga", 0.6667, 0.8333, 0.111], ["Ga", 0.5, 0.0, 0.111], ["Ga", 0.6667, 0.3333, 0.111], ["Ga", 0.8333, 0.6667, 0.111], ["Ga", 0.8333, 0.1667, 0.111], ["N", 0.1667, 0.6667, 0.1247], ["N", 0.3333, 1.0, 0.1247], ["N", 0.1667, 0.1667, 0.1247], ["N", 0.3333, 0.5, 0.1247], ["N", 0.5, 0.8333, 0.1247], ["N", 0.5, 0.3333, 0.1247], ["N", 0.6667, 0.6667, 0.1247], ["N", 0.8333, 1.0, 0.1247], ["N", 0.6667, 0.1667, 0.1247], ["N", 0.8333, 0.5, 0.1247], ["N", 0.0, 0.8333, 0.1247], ["N", 1.0, 0.3333, 0.1247], ["Ga", 0.1667, 0.6667, 0.1665], ["Ga", 0.3333, 1.0, 0.1665], ["Ga", 0.1667, 0.1667, 0.1665], ["Ga", 0.3333, 0.5, 0.1665], ["Ga", 0.5, 0.8333, 0.1665], ["Ga", 0.5, 0.3333, 0.1665], ["Ga", 0.6667, 0.6667, 0.1665], ["Ga", 0.8333, 1.0, 0.1665], ["Ga", 0.6667, 0.1667, 0.1665], ["Ga", 0.8333, 0.5, 0.1665], ["Ga", 0.0, 0.8333, 0.1665], ["Ga", 1.0, 0.3333, 0.1665], ["N", 0.0, 0.5, 0.1802], ["N", 0.1667, 0.8333, 0.1802], ["N", 0.0, 0.0, 0.1802], ["N", 0.1667, 0.3333, 0.1802], ["N", 0.3333, 0.6667, 0.1802], ["N", 0.3333, 0.1667, 0.1802], ["N", 0.5, 0.5, 0.1802], ["N", 0.6667, 0.8333, 0.1802], ["N", 0.5, 0.0, 0.1802], ["N", 0.6667, 0.3333, 0.1802], ["N", 0.8333, 0.6667, 0.1802], ["N", 0.8333, 0.1667, 0.1802], ["Ga", 0.0, 0.5, 0.222], ["Ga", 0.1667, 0.8333, 0.222], ["Ga", 0.0, 0.0, 0.222], ["Ga", 0.1667, 0.3333, 0.222], ["Ga", 0.3333, 0.6667, 0.222], ["Ga", 0.3333, 0.1667, 0.222], ["Ga", 0.5, 0.5, 0.222], ["Ga", 0.6667, 0.8333, 0.222], ["Ga", 0.5, 0.0, 0.222], ["Ga", 0.6667, 0.3333, 0.222], ["Ga", 0.8333, 0.6667, 0.222], ["Ga", 0.8333, 0.1667, 0.222], ["N", 0.1667, 0.6667, 0.2357], ["N", 0.3333, 1.0, 0.2357], ["N", 0.1667, 0.1667, 0.2357], ["N", 0.3333, 0.5, 0.2357], ["N", 0.5, 0.8333, 0.2357], ["N", 0.5, 0.3333, 0.2357], ["N", 0.6667, 0.6667, 0.2357], ["N", 0.8333, 1.0, 0.2357], ["N", 0.6667, 0.1667, 0.2357], ["N", 0.8333, 0.5, 0.2357], ["N", 0.0, 0.8333, 0.2357], ["N", 1.0, 0.3333, 0.2357], ["H", 0.3333, 1.0, 0.2574], ["H", 0.1667, 0.1667, 0.2574], ["H", 0.3333, 0.5, 0.2574], ["H", 0.5, 0.8333, 0.2574], ["H", 0.6667, 0.6667, 0.2574], ["H", 0.6667, 0.1667, 0.2574], ["H", 0.8333, 0.5, 0.2574], ["H", 0.0, 0.8333, 0.2574], ["H", 1.0, 0.3333, 0.2574], ["O", 0.9924, 0.7462, 0.7605], ["Hf", 0.7942, 0.4426, 0.8827], ["La", 0.4459, 0.6338, 0.9337], ["O", 0.3417, 0.7657, 0.6926], ["La", 0.8247, 0.9549, 0.9232], ["O", 0.0237, 0.5294, 0.7946], ["O", 0.4901, 0.4857, 0.9609], ["Hf", 0.0097, 0.3823, 0.8248], ["O", 0.8672, 0.1498, 0.7066], ["O", 0.0956, 0.7863, 0.8253], ["O", 0.7658, 0.2828, 0.7633], ["O", 0.6772, 0.359, 0.6421], ["Hf", 0.1764, 0.1979, 0.8256], ["O", 0.3444, 0.7112, 0.9616], ["La", 0.6194, 0.0534, 0.8594], ["N", 0.3129, 0.1591, 0.8456], ["O", 0.6638, 0.0266, 0.9085], ["Hf", 0.6513, 0.6202, 0.8722], ["O", 0.816, 0.2286, 0.8216], ["O", 0.3318, 0.6535, 0.6396], ["O", 0.8412, 0.7902, 0.7986], ["O", 0.0079, 0.0093, 0.9594], ["Hf", 0.9321, 0.7632, 0.7194], ["La", 0.5701, 0.3388, 0.8206], ["O", 0.2064, 0.0189, 0.9104], ["N", 0.2195, 0.5376, 0.7499], ["La", 0.6559, 0.5225, 0.6737], ["Hf", 0.6886, 0.9545, 0.7285], ["O", 0.8408, 0.1564, 0.6405], ["O", 0.8961, 0.7002, 0.6788], ["O", 0.9597, 0.4701, 0.8561], ["Hf", 0.3813, 0.5489, 0.8324], ["O", 0.8334, 0.4085, 0.7102], ["O", 0.3498, 0.3024, 0.9099], ["O", 0.9769, 0.0405, 0.825], ["N", 0.5153, 0.2484, 0.7178], ["La", 0.3577, 0.9983, 0.7446], ["O", 0.8419, 0.334, 0.9133], ["O", 0.7323, 0.5013, 0.7836], ["O", 0.1633, 0.4762, 0.6925], ["O", 0.4881, 0.005, 0.6401], ["Hf", 0.9618, 0.6345, 0.9437], ["O", 0.8154, 0.6501, 0.9621], ["O", 0.6684, 0.9478, 0.819], ["O", 0.966, 0.6345, 0.9011], ["N", 0.6308, 0.9651, 0.6878], ["O", 0.5632, 0.0024, 0.7512], ["Hf", 0.7879, 0.8742, 0.8322], ["Hf", 0.6845, 0.1072, 0.7884], ["O", 0.6536, 0.8333, 0.6399], ["Hf", 0.9289, 0.6608, 0.7982], ["N", 0.0548, 0.2052, 0.9102], ["Hf", 0.0298, 0.3552, 0.9342], ["Hf", 0.2403, 0.6577, 0.7872], ["O", 0.5128, 0.1743, 0.9168], ["O", 0.3437, 0.1779, 0.9612], ["O", 0.9951, 0.488, 0.9623], ["La", 0.8618, 0.9945, 0.6692], ["La", 0.2307, 0.0221, 0.6642], ["O", 0.8437, 0.1757, 0.9592], ["Hf", 0.3023, 0.9869, 0.8204], ["Hf", 0.6944, 0.3909, 0.7406], ["N", 0.425, 0.4876, 0.6962], ["Hf", 0.3614, 0.3065, 0.7181], ["N", 0.1671, 0.3575, 0.8473], ["Hf", 0.3469, 0.611, 0.7146], ["Hf", 0.4885, 0.8446, 0.659], ["O", 0.215, 0.0731, 0.7922], ["Hf", 0.2839, 0.4085, 0.7725], ["La", 0.3293, 0.9151, 0.9382], ["O", 0.241, 0.6206, 0.8312], ["O", 0.3668, 0.3771, 0.8111], ["La", 0.0067, 0.0205, 0.769], ["O", 0.027, 0.0006, 0.6382], ["N", 0.3999, 0.6134, 0.791], ["O", 0.5319, 0.0262, 0.9636], ["O", 0.6633, 0.3282, 0.9612], ["N", 0.1915, 0.5064, 0.9103], ["O", 0.5107, 0.5146, 0.6382], ["Hf", 0.2249, 0.3695, 0.8887], ["O", 0.1618, 0.3209, 0.9613], ["O", 0.857, 0.8908, 0.7238], ["La", 0.2733, 0.396, 0.6571], ["O", 0.7368, 0.5863, 0.7274], ["O", 0.8182, 0.0552, 0.7645], ["N", 0.761, 0.8305, 0.8755], ["O", 0.7622, 0.5499, 0.8487], ["La", 0.7173, 0.213, 0.6748], ["La", 0.9828, 0.3332, 0.7364], ["N", 0.6606, 0.496, 0.9052], ["N", 0.3624, 0.9484, 0.8643], ["O", 0.2206, 0.2027, 0.6873], ["O", 0.2968, 0.8555, 0.7833], ["O", 0.0929, 0.2936, 0.7923], ["N", 0.1269, 0.8005, 0.96], ["O", 0.1458, 0.8988, 0.7124], ["O", 0.0022, 0.4728, 0.6379], ["O", 0.6004, 0.652, 0.8302], ["O", 0.4598, 0.4243, 0.7554], ["Hf", 0.531, 0.3608, 0.9356], ["O", 0.5485, 0.7473, 0.7333], ["La", 0.0949, 0.629, 0.6711], ["La", 0.6238, 0.6536, 0.7708], ["Hf", 0.1735, 0.1523, 0.9375], ["O", 0.4377, 0.5495, 0.8766], ["O", 0.6563, 0.8188, 0.9573], ["O", 0.3271, 0.2119, 0.6354], ["La", 0.1464, 0.6986, 0.8679], ["Hf", 0.3671, 0.1192, 0.8836], ["N", 0.5104, 0.1069, 0.8069], ["Hf", 0.681, 0.1714, 0.9372], ["O", 0.1869, 0.2413, 0.7438], ["O", 0.6223, 0.2654, 0.8644], ["O", 0.1671, 0.8161, 0.6384]]}, "definitions": "The barrier for holes is the channel's valence edge less the insulator's, and that for electrons is the insulator's conduction edge less the channel's. By our own rule, the glass's valence edge passes over one filled level for every 20 anions, which in oxides usually puts it 0.2 to 0.7 eV under the highest, and with nitrogen can put it further. Its conduction edge passes over up to as many empty levels that are spread over fewer than ten atoms.", "run_times": ["r²SCAN and HSE06 on the channel's crystal (4 atoms): 11 s on 16 vCPUs (Intel Xeon).", "melt, quench and vibrations of the glass with PET-MAD, 6 runs (100 atoms): 1,857 to 4,046 s each on 4 vCPUs (AMD EPYC).", "r²SCAN relaxation of the glass in the DFT code, 6 runs (100 atoms): 203 to 809 s each on 16 vCPUs (Intel Xeon).", "levels of the glass in the DFT code, once with HSE06 and twice with dielectric-dependent PBE0, 6 runs (100 atoms): 715 to 841 s each on 16 vCPUs (Intel Xeon).", "melt and quench of the insulator on the channel with PET-MAD, 10 runs (282 atoms): 498 to 2,034 s each on 16 vCPUs (AMD EPYC, Intel Xeon).", "r²SCAN relaxation of the stack in the DFT code, 10 runs (372 atoms): 534 to 1,043 s each on 16 vCPUs (AMD EPYC, Intel Xeon)."]}